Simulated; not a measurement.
{"formula": "C26H20N2O8", "space_group": "P-1", "property": "Bader charges", "method": {"name": "r²SCAN+rVV10, with Bader's analysis of the density", "program": "our DFT code", "known_error": "In our tests on over 100 crystals, our DFT code's and VASP's mean charges of an element differed by 0.01 e in the median, and by about 0.3 e at most, in perchlorates, where our DFT code's match a calculation with all the electrons."}, "notes": ["Sites are numbered by element in the order of the structure's list, and are given only where an element's atoms differ by 0.05 e or more.", "A Bader charge is not an oxidation state: in a salt it's usually smaller, and in an alloy it also counts how the atoms share the space.", "Our own script averages the atoms' charges, and gives any maximum of the density on a bond between two like atoms of a non-metal or metalloid to those atoms.", "The remaining notes are on the crystal's structure and ground state.", "In a crystal of molecules, the gap in r²SCAN+rVV10 was typically 35 to 45% narrower than by G₀W₀ in our tests."], "values": {"mean_charges_e": {"C": 0.33, "H": 0.2, "O": -1.24, "N": -1.34}, "charges_of_unlike_sites_e": {"C1": 1.68, "C2": 0.0, "C3": -0.01, "C4": -0.03, "C5": -0.02, "C6": -0.02, "C7": 1.65, "C8": -0.01, "C9": 0.0, "C10": 0.54, "C11": -0.02, "C12": 0.0, "C13": 0.56, "H1": 0.08, "H2": 0.09, "H3": 0.66, "H4": 0.09, "H5": 0.63, "H6": 0.11, "H7": 0.09, "H8": 0.07, "H9": 0.09, "H10": 0.1}, "mean_basin_volumes_Å3": {"C": 9.5, "H": 5.2, "O": 17.2, "N": 13.9}}, "structure": {"cell": {"a": 4.639, "b": 6.835, "c": 16.662, "alpha": 99.22, "beta": 90.84, "gamma": 95.96}, "sites": [["C", "2i", 0.0445, 0.394, 0.2797], ["C", "2i", 0.1069, 0.9717, 0.5282], ["C", "2i", 0.1622, 0.5548, 0.7808], ["C", "2i", 0.1579, 0.3572, 0.7931], ["C", "2i", 0.1883, 0.7777, 0.5194], ["C", "2i", 0.2391, 0.1099, 0.5926], ["C", "2i", 0.2516, 0.1959, 0.0667], ["C", "2i", 0.3549, 0.7015, 0.8264], ["C", "2i", 0.3449, 0.3071, 0.8504], ["C", "2i", 0.3933, 0.7328, 0.5729], ["C", "2i", 0.4603, 0.547, 0.1046], ["C", "2i", 0.456, 0.3491, 0.1164], ["C", "2i", 0.4458, 0.0529, 0.6423], ["H", "2i", 0.0052, 0.2438, 0.758], ["H", "2i", 0.1018, 0.6625, 0.4702], ["H", "2i", 0.1308, 0.9165, 0.0394], ["H", "2i", 0.1848, 0.2618, 0.6052], ["H", "2i", 0.2333, 0.1798, 0.3136], ["H", "2i", 0.3107, 0.5831, 0.0599], ["H", "2i", 0.359, 0.8542, 0.8166], ["H", "2i", 0.3388, 0.1547, 0.8608], ["H", "2i", 0.4622, 0.5844, 0.5684], ["H", "2i", 0.4437, 0.8393, 0.3094], ["O", "2i", 0.0674, 0.2022, 0.2732], ["O", "2i", 0.0752, 0.2398, 0.0181], ["O", "2i", 0.1815, 0.5215, 0.3304], ["O", "2i", 0.2743, 0.0117, 0.0775], ["N", "2i", 0.4771, 0.1318, 0.3673]], "relaxed_in": "r²SCAN+rVV10", "starting_structure": "a measured one from the Crystallography Open Database"}, "ground_state": {"method": "r²SCAN+rVV10", "program": "our DFT code", "energy_above_hull_meV_per_atom": 191, "magnetic_order": "none"}, "notes_on_the_results": {"notes": ["The remaining notes are on the crystal's structure and ground state.", "Its volume ends 8% smaller than in the measured structure from which it began. The calculation leaves out thermal and zero-point expansion."]}, "run_times": {"this_property": ["Our DFT code, r²SCAN+rVV10 single point with Bader charges (56 atoms, 80 k-points): 40 s on 16 vCPUs (AMD EPYC)."]}}